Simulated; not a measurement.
{"formula": "Li3PoO3(OH)", "space_group": "P2_1/m", "property": "relaxed structure and formation energy", "method": {"name": "r²SCAN+rVV10", "program": "our DFT code", "known_error": "On layered crystals in our tests, it missed measured formation enthalpies by 0.08 eV per atom and volumes by 1.9% on average."}, "notes": ["The values with spin–orbit coupling rest on a further run, with no atom moved. All the others leave it out. In our tests on six compounds, our DFT code and VASP differed by 0.01 eV per atom on average in the coupling's effect on the formation energy.", "The hull is built from a list of measured and predicted phases of these elements, in the same method. Most of those were relaxed by a learned potential and then loosely by DFT, which in a few left the potential's cell as it was.", "Without spin–orbit coupling, which lowers free atoms of Tl, Pb, Bi and Po, the cohesive energy is too high.", "The density takes Po's mass number as 209.", "A label such as Li1 counts that element's sites, in the structure's order.", "Our list of phases has no other structure of this formula, so none was compared.", "Nearly all the compounds of Po from which the hull is built are copies of like elements' compounds, so a missing competing phase is likelier than usual.", "Polonium has no stable isotope, so this crystal is radioactive.", "Without spin–orbit coupling, the gap in r²SCAN+rVV10 of a compound of Pb, Bi or Po can be far wider than the real one, as it is in PbTe and Bi₂Te₃.", "With spin–orbit coupling a gap in r²SCAN+rVV10 is usually too narrow, so it needn't be nearer the real one than the gap without."], "values": {"formation_energy_eV_per_atom": -1.68, "energy_above_hull_meV_per_atom": 0, "cohesive_energy_eV_per_atom": 4.02, "band_gap_eV": 3.93, "gap_is_direct": false, "least_direct_gap_eV": 4.29, "density_g_per_cm3": 4.9, "volume_Å3_per_atom": 11.1, "magnetic_order": "none", "formation_energy_with_spin_orbit_eV_per_atom": -1.621, "band_gap_with_spin_orbit_eV": 3.6, "least_direct_gap_with_spin_orbit_eV": 3.79, "dimensions_of_bonding": 2, "is_polar": false, "nearest_neighbours_Å": {"O–H": 0.97, "Li–O": 1.91, "Po–O": 1.99}, "neighbours": {"Li1 and Li2": "4 O at 1.91 to 2.00 Å [LiO₄ tetrahedron, angles 98 to 120°]", "Po": "3 O (1 at 1.99 and 2 at 2.00 Å) [PoO₃, with angles of 98°]", "O1": "3 Li (1 at 1.92 and 2 at 1.94 Å) and 1 Po at 1.99 Å", "O2": "1 H at 0.97 Å and 3 Li (1 at 1.91 and 2 at 1.92 Å)", "O3": "3 Li (1 at 1.96, 1 at 1.98 and 1 at 2.00 Å) and 1 Po at 2.00 Å", "H": "1 O at 0.97 Å, facing 1 O at 2.10 Å (O–H···O 148°)"}, "shortest_distances_of_other_pairs_Å": {"Li–Li": 2.56, "Li–Po": 3.21, "Po–Po": 3.78}, "lowest_mixture_of_other_formulas": [{"formula": "Li2PoO3", "space_group": "C2/c", "share_of_atoms": 0.667, "formation_energy_eV_per_atom": -1.673, "structure_is_by_analogy": true}, {"formula": "LiOH", "space_group": "P4_2/mbc", "share_of_atoms": 0.333, "formation_energy_eV_per_atom": -1.67, "structure_is_from": "our own calculations"}], "energy_above_that_mixture_meV_per_atom": -9}, "structure": {"cell": {"a": 5.493, "b": 6.33, "c": 6.181, "beta": 111.65}, "sites": [["Li", "2e", 0.1973, 0.25, 0.1404], ["Li", "4f", 0.2598, 0.5132, 0.8507], ["Po", "2e", 0.6823, 0.25, 0.6308], ["O", "2e", 0.0672, 0.25, 0.8065], ["O", "2e", 0.9569, 0.25, 0.2986], ["O", "4f", 0.409, 0.512, 0.1991], ["H", "2e", 0.0593, 0.25, 0.4635]], "relaxed_in": "r²SCAN+rVV10", "before_relaxation": {"source": "a guess, made by putting other elements into another crystal's structure, with its cell estimated from like compounds, by learned potentials and a fit to DFT's volumes", "space_group": "P2_1/m", "cell": {"a": 5.445, "b": 6.326, "c": 6.816, "beta": 112.69}, "sites": [["Li", "2e", 0.2068, 0.25, 0.1352], ["Li", "4f", 0.2545, 0.5161, 0.8531], ["Po", "2e", 0.6716, 0.25, 0.6693], ["O", "2e", 0.0665, 0.25, 0.8166], ["O", "2e", 0.9691, 0.25, 0.2817], ["O", "4f", 0.4027, 0.5149, 0.1676], ["H", "2e", 0.0315, 0.25, 0.4339]]}}, "notes_on_the_results": {"notes": ["DFT reaches this structure both by itself and after a learned potential has taken the relaxation's first steps. No distortion of lower symmetry was looked for, except any that an order of spins or orbitals brings, so the crystal may be unstable against one.", "Through its 4 O, each Li shares edges with 2 Li, and corners with 4 Li (Li–O–Li 100 to 119°) and 3 Po. Through its 3 O, Po shares corners with 9 Li.", "The strongest bonds, judged by their lengths, form layers, and the shortest contact between those is O–H at 2.10 Å. Between atoms other than H it is Po–O at 2.96 Å.", "The formation energy is relative to bcc Li, simple cubic Po, O₂ molecules and H₂ molecules.", "No moments survive from a start with parallel spins.", "The band gap is indirect, from the zone-boundary point k = (0, 0, 0.5) to the zone-boundary point k = (0.5, 0, −0.5). The least direct gap lies at the zone-boundary point k = (0, 0, 0.5). Here k is in the reciprocal axes of the conventional cell."]}, "run_times": {"relaxation_and_ground_state": ["The learned potential PET-MAD, first guess at the structure, which DFT may not use (18 atoms): 18 s on 4 vCPUs (AMD EPYC).", "Our DFT code, r²SCAN+rVV10 single point, 2 runs (18 atoms, 48 k-points, spin-polarised): 12 to 15 s each on 16 vCPUs (AMD EPYC).", "Our DFT code, r²SCAN+rVV10 single point (18 atoms, 36 k-points): 17 s on 4 vCPUs (Intel Xeon).", "Our DFT code, r²SCAN+rVV10 relaxation, 4 runs (18 atoms): from 9 s (36 k-points, 2 steps) to 76 s (48 k-points, 22 steps) on 16 vCPUs (AMD EPYC), summing to 2.6 min.", "Our DFT code, r²SCAN+rVV10 single point with band energies, 2 runs (18 atoms, 48 k-points): 9 s (bands at 55 k-points) and 10 s (bands at 125 k-points) on 16 vCPUs (AMD EPYC).", "Our DFT code, r²SCAN+rVV10 single point with band energies (18 atoms, 48 k-points, bands at 15 k-points): 28 s on 4 vCPUs (Intel Xeon).", "Our DFT code, r²SCAN+rVV10+SOC single point with band energies, 2 runs (18 atoms, 36 k-points): 23 s (bands at 14 k-points) and 3.9 min (with a search for the band edges over many further k-points) on 16 vCPUs (AMD EPYC).", "Together these used 2.1 vCPU-hours."]}}